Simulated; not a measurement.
{"formula": "Tl2Mo7O22", "space_group": "C2/c", "property": "spin–orbit splittings at the band edges", "method": {"name": "r²SCAN with spin–orbit coupling", "program": "dft", "known_error": "In our tests on 11 semiconductors with no atom heavier than tellurium, r²SCAN's split-off energies were typically 5% under the measured ones (in Carrier and Wei, arXiv:cond-mat/0403409), while its gaps are usually too narrow, and its spin splittings have had only one test against measurement (Sakano et al., arXiv:1205.3005)."}, "notes": ["The bands, and so the gap, were made self-consistent with spin–orbit coupling, with no atom moved.", "The crystal has an inversion, which with time reversal keeps every level twofold, so no band's spins are split.", "Coordinates of k are in the reciprocal axes of the conventional cell.", "The remaining notes are on the crystal's structure and ground state.", "The gap in r²SCAN is typically 20 to 30% too narrow, by our tests."], "structure": {"cell": {"a": 20.966, "b": 5.515, "c": 18.956, "beta": 121.82}, "sites": [["Tl", "8f", 0.1398, 0.2247, 0.1651], ["Mo", "4e", 0, 0.1173, 0.25], ["Mo", "8f", 0.0343, 0.2449, 0.9069], ["Mo", "8f", 0.1655, 0.3563, 0.8614], ["Mo", "8f", 0.1848, 0.3087, 0.5252], ["O", "8f", 0.0204, 0.0177, 0.1658], ["O", "8f", 0.0344, 0.2073, 0.9962], ["O", "8f", 0.0272, 0.4763, 0.6406], ["O", "8f", 0.0753, 0.1996, 0.82], ["O", "8f", 0.0761, 0.3071, 0.3025], ["O", "8f", 0.1246, 0.0771, 0.4697], ["O", "8f", 0.1301, 0.4229, 0.954], ["O", "8f", 0.1745, 0.341, 0.6079], ["O", "8f", 0.1771, 0.4045, 0.7802], ["O", "8f", 0.2222, 0.3622, 0.432], ["O", "8f", 0.2296, 0.1284, 0.9162]], "relaxed_in": "r²SCAN", "starting_structure": "a calculated one from the Materials Project"}, "values": {"r²SCAN_gap_without_the_coupling_eV": 2.95, "r²SCAN_gap_with_the_coupling_eV": 2.94, "valence_top_at": "near k = (1, 0.33, 0)", "conduction_bottom_at": "zone-boundary point k = (1, 0, 0)", "valence_spin_splitting_meV": 0, "valence_spin_splitting_coefficient_α_eV_Å": 0, "conduction_spin_splitting_meV": 0, "conduction_spin_splitting_coefficient_α_eV_Å": 0}, "ground_state": {"method": "r²SCAN", "program": "dft", "energy_above_hull_meV_per_atom": 12, "magnetic_order": "none"}, "notes_on_the_results": {"notes": ["Without the coupling, neither edge is a threefold level that lies clear of the other bands, so no split-off energy is given."]}, "run_times": {"this_property": ["r²SCAN+SOC single point with band energies (62 atoms, 16 k-points, with a search for the band edges over many further k-points): 99 s on 16 vCPUs (Intel Xeon)."]}}